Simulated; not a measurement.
{"step": "SiCl3OH* → SiCl3* + OH*", "covered_by": "O*, 16 in the cell, or 12.9 a nm²", "face": "tetragonal WSi₂(112)", "about": "Part of a network of reactions for the thermal atomic layer deposition of WSi2 on itself. The slab was cut from the crystal at rev-vdW-DF2's lattice (a = 3.226, c = 7.858 Å), and is 8.4 Å thick, with its lowest 57% of atoms held and Si outermost. In rev-vdW-DF2 it had the lowest surface energy of 19 endings of 9 low-index faces that aren't polar, each in its smallest cell, at chemical potentials midway between those of the film's equilibria with its two neighbouring solids. In rev-vdW-DF2's tests of this slab with Cl, CO and an adatom, a finer k-mesh than the energies' moved an energy of adsorption by up to 0.005 eV (0.3%), a wider cell (where the site was the same) by 0.04 eV (2.4%), and more held layers by 0.09 eV (5.5%), where the percentages are of those energies' mean size. Its outer atoms shift off their symmetric places, in patterns that lie within 0.02 eV a cell of one another. The film is taken to be this form of the crystal, though it may grow in another, or be amorphous.", "method": "Plane-wave PAW DFT in our DFT code. rev-vdW-DF2 made the structures and vibrations, from starts that learned potentials proposed, and r²SCAN+rVV10, optB88-vdW and RPBE are single points on those structures. optB88-vdW is close kin to rev-vdW-DF2, so their agreement shows little. RPBE has no dispersion, so it binds large fragments too weakly, to the slab and to each other. A star marks what is adsorbed. Energies are electronic, with no zero-point energy unless they say so. PET-MAD ran with D3 dispersion. The slab is W24Si60, with its lowest 48 atoms held, in a cell of 1.24 nm² by 27.5 Å, with a dipole correction. Its k-mesh is 2×2 shifted for structures and 3×3 for energies, which are extrapolated from a Gaussian smearing of 0.2 eV. Each energy had a search for lower electronic states. rev-vdW-DF2's also tested for a magnet, and the other methods have spin only where it found one. In a bond or a structure the slab's atoms are marked (s) and the layer's (l), and z is from the slab's highest atom under the layer alone. Atoms count as bonded within 1.22 times the sum of their covalent radii plus 0.1 Å, and hollows of different stacking aren't told apart. Wavenumbers are with the slab held still, so by the reduced mass the stretch of a bond to one of its atoms is too low, by up to about half where that atom is much the lighter. The layer is held still too, so the stretch of a heavy atom's bond to one of its light atoms can be several times too low. The layer's copies are spectators, and whatever the equation names is added to them. Every structure has that same count, which stay whole on the slab but are arranged anew, and its energy is taken against the layer alone, as its own search arranged it, which needn't be the lowest way. What is added can squeeze the spectators into the rest of a small cell, which can cost more than on a wide face at this coverage. Only a metal atom that is added, bare or in a complex, may bond to spectators, and not if one of its ligands is their like. Any other bond to one counts as another species, and so as another step. Whether such a layer would form, or last at a process's temperature, isn't tested here. Each reactant and product is at its lowest found, in a cell of its own with the whole layer. But SiCl3OH* was sought by landing the free molecule, so a lower form may lie behind a barrier. A path may pass through such a form, and the values still count from the given one.", "the_layer_alone_in_rev-vdW-DF2": {"copies_by_their_bonds": {"O to 2 Si": 12, "O to 2 Si and 1 W": 3, "O to 1 Si and 1 W": 1}, "copies_under_a_slab_atom": 3, "it_rebuilds_the_face": "It moves atoms of the slab by up to about 1.7 Å."}, "search": "The learned potential PET-MAD began 36 scans and 80 guesses with the bonds half made, tried tops in 240 further arrangements of the spectators, and refined the lowest. DFT tried 1 of its lowest paths, and a lower one may exist. Moves between sites, of the spectators too, are taken to be faster than the step.", "known_errors": ["Against 15 barriers of small molecules on Ru, Rh, Ir and NiAl, derived from measurements (three are those of functionals that match molecular beams, one of them RPBE), the mean absolute error was 0.41 eV (46% of the mean size) in rev-vdW-DF2, 0.50 (55%) in r²SCAN+rVV10, 0.35 (39%) in optB88-vdW and 0.16 (18%) in RPBE. On average rev-vdW-DF2 put the 7 from the gas 0.56 eV (77%) too low, the 5 splittings on the surface 0.29 eV (31%) too low and the 3 recombinations 0.28 eV (22%) too high. In rev-vdW-DF2, 29 differences between them of over 0.2 eV (0.87 on average) were 58% off, and 86% had the right sign. So rev-vdW-DF2 missed our pass mark (0.2 eV and 25%, with differences under 50% off and 85% right in sign). RPBE met it. Trends between faces are barely tested. No measured case had a halogen, a precursor or a large ligand, or was on Mo or a silicide.", "That check is of clean faces. Among spectators only two values were checked, water's binding among O on Ru and CO's barrier to burning among O on Rh (with 0.44 of a layer, against the measured 0.5), and the mean absolute error was 0.18 eV (20% of the mean size) in rev-vdW-DF2, 0.33 (37%) in r²SCAN+rVV10, 0.18 (21%) in optB88-vdW and 0.27 (30%) in RPBE. These are too few for a pass.", "A lower arrangement may exist. A fragment that is no step's reactant has seldom had such a start.", "Of 161 random states and tops on covered faces, a search twice as long from another seed found one lower by over 0.1 eV for 29 (18%), by 1.12 eV at most, and only a higher one for 25. It found one for 1 of the 2 that had none.", "In 14 random cases with no spin in the narrower cells, VASP's r²SCAN+rVV10 gave the saddles' heights over their two ends within 0.008 eV of this program's on average (1.0% of their mean size), and 0.04 eV at worst."], "outcome": "On the lowest proposed path DFT couldn't converge this step's saddle, so the barrier is only an estimate, which may be too high or too low. The top is no stationary point: DFT relaxed it with its reacting coordinates held where PET-MAD's path was highest, and with springs on any other bond within the adsorbate that was about to part. ", "top_above_the_reactants_eV": {"clean": {"rev-vdW-DF2": 0.63, "r²SCAN+rVV10": 0.81, "optB88-vdW": 0.63, "RPBE": 0.81}}, "top_above_the_free_molecule_eV": {"clean": {"rev-vdW-DF2": 0.09, "r²SCAN+rVV10": 0.21, "optB88-vdW": 0.0, "RPBE": 0.93}}, "top_above_the_products_eV": {"clean": {"rev-vdW-DF2": 1.76, "r²SCAN+rVV10": 1.99, "optB88-vdW": 1.76, "RPBE": 1.9}}, "reaction_energy_eV": {"covered": {"rev-vdW-DF2": -0.12, "r²SCAN+rVV10": -0.29, "optB88-vdW": -0.26, "RPBE": 0.07, "range": "0.36 eV, 195% of their mean size (0.17 eV without RPBE)", "signs": "differ, but only by RPBE's"}, "clean": {"rev-vdW-DF2": -1.12, "r²SCAN+rVV10": -1.19, "optB88-vdW": -1.13, "RPBE": -1.09}}, "in_rev-vdW-DF2": {"apart": {"SiCl3OH*": "O to 1 Si", "SiCl3*": "Si to 1 Si; Cl to 1 Si", "OH*": "O to 1 Si"}, "at_the_top": {"bonds_to_the_slab_Å": {"O1–Si(s)": [1.68], "Cl5–Si(s)": [2.42]}, "own_bonds_Å": {"O1–H2": 0.97, "Si3–Cl4": 2.07, "Si3–Cl5": 2.21, "Si3–Cl6": 2.07}, "bader_charge_e": -0.74, "bader_charges_e": {"O1": -1.37, "H2": 0.58, "Si3": 2.08, "Cl4": -0.68, "Cl5": -0.66, "Cl6": -0.69}, "work_function_eV": {"the_layer_alone": 5.9, "with_it": 5.68}, "moment_of_the_cell_μB": 0.97, "wavenumbers_cm-1": "17 32 46 67 81 135 159 167 169 219 222 233 368 470 526 616 873 3686", "to_the_nearest_spectators_Å": ["Si3–O(l) 2.55", "O1–O(l) 2.66", "Cl5–O(l) 2.96"]}}, "notes": ["SiCl3OH* is bound differently on the clean face (no bond to the slab), so the two faces' values are of unlike states.", "On the clean face, the saddle's mode hardly changes the reacting O–Si distance, so it's mainly another motion, such as a turn, a slide or an approach to the slab.", "The two faces' tops are bound in unlike ways, so their difference includes a change of path."], "doubts": ["Some of these results are doubtful; see the notes after them."], "notes_on_the_results": {"doubts": ["SiCl3OH*, with the layer, moves an atom of the slab by about 1.67 Å, so it doesn't simply lie on the face as that was cut.", "On PET-MAD 37 of 112 starts of SiCl3OH* broke up, so it may split where it reaches the slab, as most of those starts put it in a ready hole in the layer. Its state is only the lowest that stayed whole.", "SiCl3*, with the layer, moves an atom of the slab by about 1.69 Å, so it doesn't simply lie on the face as that was cut.", "OH*, with the layer, moves an atom of the slab by about 1.99 Å, so it doesn't simply lie on the face as that was cut.", "The top, with the layer, moves an atom of the slab by about 1.7 Å, so it doesn't simply lie on the face as that was cut."]}, "run_times": ["a search for a fragment's layers with the learned potential PET-MAD (113 atoms): 4,256 s on 16 vCPUs (AMD EPYC).", "anneals by molecular dynamics, and relaxations with a learned potential, and not DFT (100 atoms): 118 s on one shared H100.", "relaxations with a learned potential, and not DFT (100 atoms): 2 s on one shared H100.", "rev-vdW-DF2 relaxation of a slab in our DFT code, 3 runs (100 atoms): 112 to 157 s each on 16 vCPUs (AMD EPYC, Intel Xeon).", "rev-vdW-DF2 single point on a slab in our DFT code, with a search for lower electronic states, 4 runs (100 to 106 atoms): 39 to 632 s each on 16 vCPUs (AMD EPYC, Intel Xeon).", "a search for a fragment's poses with the learned potential PET-MAD (90 atoms): 833 s on 16 vCPUs (AMD EPYC).", "a search for a step's saddles with the learned potential PET-MAD, 2 runs (90 to 106 atoms): 2,624 to 6,476 s each on 16 vCPUs (AMD EPYC).", "a search for a fragment's poses among spectators with the learned potential PET-MAD (106 atoms): 1,834 s on 16 vCPUs (Intel Xeon).", "rev-vdW-DF2 search for a saddle and its ends in our DFT code, with the learned potential PET-MAD choosing the steps, 2 runs (106 atoms): 3,733 to 5,163 s each on 16 vCPUs (AMD EPYC).", "r²SCAN+rVV10 single point on a slab in our DFT code, with a search for lower electronic states (100 atoms): 160 s on 16 vCPUs (AMD EPYC).", "optB88-vdW single point on a slab in our DFT code, with a search for lower electronic states (100 atoms): 50 s on 16 vCPUs (AMD EPYC).", "RPBE single point on a slab in our DFT code, with a search for lower electronic states (100 atoms): 95 s on 16 vCPUs (Intel Xeon).", "r²SCAN+rVV10 single point on a slab in our DFT code, with a search for lower electronic states, 2 runs (106 atoms): 498 to 743 s each on 32 vCPUs (AMD EPYC).", "optB88-vdW single point on a slab in our DFT code, with a search for lower electronic states, 2 runs (106 atoms): 119 to 204 s each on 32 vCPUs (AMD EPYC, Intel Xeon).", "RPBE single point on a slab in our DFT code, with a search for lower electronic states, 2 runs (106 atoms): 99 to 108 s each on 32 vCPUs (AMD EPYC).", "rev-vdW-DF2 force constants of an adsorbate by finite differences in our DFT code, 2 runs (106 atoms): 1,164 to 1,982 s each on 16 vCPUs (Intel Xeon).", "rev-vdW-DF2 single point on a slab in our DFT code, with a search for lower electronic states (106 atoms): 156 s on 32 vCPUs (AMD EPYC)."]}